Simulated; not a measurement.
{"formula": "C12H16I3KMnO15", "space_group": "P1", "property": "surface energy and band edges", "of": {"face": "(0 1 0)", "terminations": ["I, with I (out of CI) at 0.67 Å, I at 1.22 Å, H (out of HO) at 3.21 Å, H at 3.50 Å, K (out of KH) at 3.64 Å and H at 3.79 Å beneath it as cut", "H (out of KH), with O (out of HO) at 0.49 Å, O at 1.39 Å, C at 1.79 Å, H at 1.88 Å, C at 2.17 Å, O at 2.53 Å, C (out of CI) at 2.91 Å, H at 3.14 Å, H at 3.25 Å, O at 3.47 Å and C at 4.08 Å beneath it as cut"]}, "method": {"name": "r²SCAN+U+rVV10 (U = 1.7 eV on Mn) on a slab", "program": "dft"}, "notes": ["The cut isn't flat, but goes round some atoms.", "The cut breaks 3.2 K–O (2.82 to 2.83 Å) and 3.2 Mn–O (2.31 to 2.36 Å) bonds per nm², besides 1.6 H···O (1.61 Å) hydrogen bonds, for the two new faces together.", "The slab's two sides differ, so its energy and stress are their means, and any pair of numbers is in the order of the terminations.", "With a U, the d or f electrons at a face may have several states, and no other was sought.", "The slab is bare and stoichiometric. A learned potential (PET-OMat) chose its cut.", "The values leave out spin–orbit coupling.", "The remaining notes are on the crystal's structure and ground state.", "In our tests on oxides of divalent Mn or Ni, the gap in r²SCAN with a U was mostly too narrow, by up to 1.8 eV.", "With spin–orbit coupling a gap in r²SCAN+U+rVV10 is usually too narrow, so it needn't be nearer the real one than the gap without.", "r²SCAN+U+rVV10 can choose the wrong magnetic order, or give one to a crystal that really has none."], "caution": "Some of these results are doubtful; see the notes after them.", "structure": {"cell": {"a": 5.752, "b": 9.037, "c": 10.891, "alpha": 92.43, "beta": 92.36, "gamma": 97.21}, "sites": [["K", "1a", -0.0027, 0.0049, -0.003], ["Mn", "1a", 0.6181, 0.0968, 0.7326], ["H", "1a", 0.0656, 0.0039, 0.6996], ["H", "1a", 0.0844, 0.6407, 0.9173], ["H", "1a", 0.1377, 0.6528, 0.7157], ["H", "1a", 0.1423, 0.0216, 0.2883], ["H", "1a", 0.1585, 0.2713, 0.3025], ["H", "1a", 0.2701, 0.3443, 0.0066], ["H", "1a", 0.3975, 0.3648, 0.8149], ["H", "1a", 0.4405, 0.4218, 0.1883], ["H", "1a", 0.4835, 0.9571, 0.9577], ["H", "1a", 0.5043, -0.0106, 0.3936], ["H", "1a", 0.523, 0.3284, 0.4207], ["H", "1a", 0.463, 0.1324, 0.9658], ["H", "1a", 0.7054, 0.4957, 0.9132], ["H", "1a", 0.8357, 0.0858, 0.5025], ["H", "1a", 0.8011, 0.491, 0.6389], ["H", "1a", 0.9078, 0.7943, 0.5909], ["C", "1a", 0.2671, 0.0739, 0.5169], ["C", "1a", 0.303, 0.2167, 0.2678], ["C", "1a", 0.4292, 0.3013, 0.1663], ["C", "1a", 0.4975, 0.0923, 0.4499], ["C", "1a", 0.5049, 0.223, 0.3657], ["C", "1a", 0.6127, 0.7616, 0.7022], ["C", "1a", 0.6755, 0.2579, 0.1806], ["C", "1a", 0.738, 0.4366, 0.8268], ["C", "1a", 0.7788, 0.5484, 0.7274], ["C", "1a", 0.8719, 0.8036, 0.6893], ["C", "1a", 0.9555, 0.3576, 0.8464], ["C", "1a", 0.9758, 0.6788, 0.7549], ["O", "1a", 0.0091, 0.7207, 0.8812], ["O", "1a", 0.0809, 0.0391, 0.4531], ["O", "1a", 0.1417, 0.4362, 0.8874], ["O", "1a", 0.2263, 0.0696, 0.2213], ["O", "1a", 0.2799, 0.0951, 0.6325], ["O", "1a", 0.3373, 0.2629, 0.0467], ["O", "1a", 0.4676, 0.8482, 0.7046], ["O", "1a", 0.484, 0.0465, 0.9104], ["O", "1a", 0.5437, 0.3293, 0.7896], ["O", "1a", 0.5605, 0.6168, 0.7147], ["O", "1a", 0.6896, 0.1159, 0.5377], ["O", "1a", 0.7177, 0.2216, 0.2966], ["O", "1a", 0.8155, 0.2512, 0.1017], ["O", "1a", 0.9282, 0.9493, 0.7392], ["O", "1a", 0.9373, 0.2208, 0.8185], ["I", "1a", 0.2183, 0.5984, 0.4385], ["I", "1a", 0.498, 0.7347, 0.0816], ["I", "1a", 0.8716, 0.6737, 0.2626]], "relaxed_in": "r²SCAN+U+rVV10 (U = 1.7 eV on Mn)", "starting_structure": "a measured one from the Crystallography Open Database", "slab": {"atoms": 144, "thickness_A": 26.9, "surface_cell": {"a": 5.75, "b": 10.89, "gamma": 87.6}}}, "values": {"mean_surface_energy_J_per_m2": null, "ionisation_energy_eV": null, "electron_affinity_eV": null}, "ground_state": {"method": "r²SCAN+U+rVV10", "program": "dft", "energy_above_hull_meV_per_atom": 160, "magnetic_order": "ferromagnetic", "kind_of_order_is_decided_in_this_method": false}, "notes_on_the_results": {"notes": ["As cut, the slab has an electric field inside, from a polar cut or from charge that passes between its sides, and it wasn't relaxed. Another termination of this face needn't have one. Such a field tilts a slab's levels, and makes its energy depend on its thickness. So its figures are unreliable, and none is given as a value.", "The remaining notes are on the crystal's structure and ground state.", "The magnetic order is undecided, since the lowest states are too close to rank with confidence."], "on_the_method": {"known_error": "None applies, since it gives no value."}}, "run_times": {"this_property": ["The learned potential PET-OMat, first guess at the structure, which DFT may not use (48 atoms): 45 s on 4 vCPUs (Intel Xeon).", "The learned potential PET-OMat, screening and relaxations of candidate slabs, 8 runs: from 14 s (at most 96 atoms) to 15 min (at most 200 atoms, 7 faces) on 16 vCPUs, summing to 55 min.", "r²SCAN+U+rVV10 single point, 19 runs (spin-polarised): from 24 s (48 atoms, 24 k-points) to 34 min (144 atoms, 50 k-points, cell with vacuum) on 16 vCPUs, summing to 2.2 h.", "r²SCAN+U+rVV10 single point with band energies (48 atoms, 12 k-points, bands at 1 k-point, spin-polarised): 20 s on 16 vCPUs (Intel Xeon).", "HSE06 single point with band energies (48 atoms, 12 k-points, bands at 3 k-points, spin-polarised): 2.3 min on 32 vCPUs (Intel Xeon).", "Together these used 52 vCPU-hours.", "These runs were for 8 cuts of its faces together."]}}